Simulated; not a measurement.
{"formula": "TlIBr4", "space_group": "C2/c", "property": "electric field gradients and quadrupole couplings", "method": {"name": "r²SCAN+rVV10", "program": "dft", "known_error": "In our tests on 74 crystals, 83 quadrupole couplings of various elements lay typically 10% from the measured ones, and within 25% four times in five, though small ones can be far off."}, "notes": ["The gradients are for atoms at rest. Vzz is the tensor's principal value of largest size. A coupling is the size of eQVzz/h, for the isotope's tabulated quadrupole moment Q (Stone, IAEA, INDC(NDS)-0833, 2021). A site's number counts its element's sites in the structure's order.", "Spin–orbit coupling is left out, which can move the gradients at and beside Tl and I. In our tests it moved some heavy elements' by next to nothing, and Bi's in Bi₂Se₃ by over half.", "We haven't compared a gradient at Tl with measurement, so the known error doesn't cover it.", "The remaining notes are on the crystal's structure and ground state.", "The gap of a halide in r²SCAN+rVV10 is typically 25 to 35% too narrow, by our tests."], "caution": "The crystal's structure or ground state is in some doubt; see the notes after the results.", "values": {"sites": {"Tl": {"Vzz_1e21_V_per_m2": -2.91, "asymmetry": 0.43}, "I": {"Vzz_1e21_V_per_m2": 169, "asymmetry": 0.0, "isotope": "127I", "quadrupole_coupling_size_MHz": 2811, "highest_NQR_line_MHz": 843}, "Br1": {"Vzz_1e21_V_per_m2": -40.1, "asymmetry": 0.67, "Vzz_axis": "at 90° to its shortest bond (to I)", "isotope": "79Br", "quadrupole_coupling_size_MHz": 299, "highest_NQR_line_MHz": 160}, "Br2": {"Vzz_1e21_V_per_m2": -32.5, "asymmetry": 0.25, "Vzz_axis": "at 88° to its shortest bond (to Tl)", "isotope": "79Br", "quadrupole_coupling_size_MHz": 243, "highest_NQR_line_MHz": 123}}}, "structure": {"cell": {"a": 7.454, "b": 18.619, "c": 6.864, "beta": 93.91}, "sites": [["Tl", "4e", 0, 0.0509, 0.25], ["I", "4e", 0, 0.6609, 0.25], ["Br", "8f", 0.1713, 0.1615, 0.0594], ["Br", "8f", 0.2283, 0.0465, 0.5885]], "relaxed_in": "r²SCAN+rVV10", "starting_structure": "a calculated one from the Alexandria database"}, "ground_state": {"method": "r²SCAN+rVV10", "program": "dft", "energy_above_hull_meV_per_atom": 45, "magnetic_order": "none"}, "notes_on_the_results": {"notes": ["By Löwdin's projections, Br1's p orbital along the axis of Vzz holds 1.96 electrons, and the two across it 1.61 each on average; Br2's p orbital along the axis of Vzz holds 1.94 electrons, and the two across it 1.65 each on average. These counts move charge from anions to cations, so they compare only between sites with like neighbours, and to about 0.03 electron. In our tests such counts followed large changes of a gradient, but not always those of about 10%.", "The remaining notes are on the crystal's structure and ground state.", "The crystal's relaxation moved far from the starting structure."]}, "run_times": {"this_property": ["r²SCAN+rVV10 single point with electric field gradients (12 atoms, 90 k-points): 13 s on 16 vCPUs (Intel Xeon).", "r²SCAN+rVV10 single point (12 atoms, 90 k-points): 8 s on 16 vCPUs (AMD EPYC).", "Together these used 5.6 vCPU-minutes."]}}